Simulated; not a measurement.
{"formula": "CaHfS3", "space_group": "Pnma", "property": "point defect", "of": {"defect": "Al on Hf's site"}, "method": {"name": "r²SCAN supercell at one k-point, searched from several starting structures in PBEsol, corrected for its size, and set against HSE06's band edges", "program": "VASP 6.6.1, with our DFT code for the band edges and the permittivity, and pydefect 0.10.1 for the correction", "known_error": "Twenty-four acceptors' levels were 0.26 eV from measured ones on average, and mostly too deep; formation energies were 0.5 eV off for Schottky and Frenkel pairs, nearly all in halides, and a like calculation of neutral oxygen vacancies was 0.8 eV off."}, "notes": ["Charges from +3 to −1 were calculated, in a supercell of 60 atoms whose images lie 9.6 Å apart. There, at one mean-value k-point, away from Γ, VASP relaxed 18 defect structures with PBEsol, and then, with r²SCAN, the best at each charge that the defect held. A relaxation stops, often at its first step in the second functional, once it is predicted to gain under 4 meV more in the first or 8 meV in the second, and that gain is counted. One that runs out of steps may have up to 50 meV left. The size correction (after Kumagai and Oba) uses a static permittivity of 32 to 34 by axis.", "This Al has no valence electron left to give once the defect's charge is −1, so at +3 the further holes are on the host's atoms. Only the nearest neighbours are listed, so longer bonds may be left out.", "The remaining notes are on the crystal's structure and ground state.", "The gap in r²SCAN is typically 20 to 30% too narrow, by our tests."], "caution": "Some of these results are doubtful; see the notes after them.", "values": {"host_band_gap_eV": 2.34, "stable_charges": [3, -1], "further_charges_may_be_stable": true, "transition_levels": [{"charges": "+3/-1", "above_valence_band_eV": 0.51, "below_conduction_band_eV": 1.83}], "formation_energy_with_fermi_level_at_valence_band_top_eV": {"+3": -0.17, "+1": 1.25, "-1": 1.88}, "formation_energy_with_fermi_level_in_mid_gap_eV": 0.71, "growth_for_these_energies": {"favours_the_defect": "most", "chemical_potentials_from_elements_at_0_K_eV": {"Al": -3.15, "Hf": -5.27}, "in_equilibrium_with": ["the phases into which the crystal would decompose, in its place", "solid HfS₂ from the Materials Project", "solid Ca₆HfS₈ (structure by analogy)", "solid HfS₃ from the Materials Project", "solid CaAl₂S₄ from the Materials Project"]}}, "structure": {"cell": {"a": 6.999, "b": 9.562, "c": 6.533}, "sites": [["Ca", "4c", 0.0908, 0.25, 0.4681], ["Hf", "4a", 0, 0, 0], ["S", "4c", 0.4672, 0.25, 0.622], ["S", "8d", 0.1911, 0.5616, 0.6841]], "relaxed_in": "r²SCAN", "starting_structure": "a calculated one from the Materials Project"}, "ground_state": {"method": "r²SCAN", "program": "our DFT code", "energy_above_hull_meV_per_atom": 30, "magnetic_order": "none"}, "notes_on_the_results": {"notes": ["Aligned by the mean electrostatic potential, HSE06's valence-band top lies 0.33 eV below r²SCAN's, and its conduction-band bottom 0.17 eV above r²SCAN's, whose gap is 1.85 eV with the supercell's settings. These values leave out spin–orbit coupling, which narrows the ground state's gap by 0.06 eV. Unless it is said below, a deep level stays put while those edges move, so its depth changes by that edge's shift.", "The level (+3/−1) is where those two charges cross, but the charge +2 may be stable between them, since its electron might trap itself in so polar a crystal, and no distortion that would trap it was calculated. Whatever that state's energy, the charges +3 and +1 cross 0.71 eV above the valence-band top and 1.63 eV below the conduction-band bottom. The charge of −1 may not be stable at all, since the state at a charge of +2 may lie lower.", "At a charge of −1, it has 6 S at 2.45 to 2.50 Å, where Hf had 6 S at 2.53 Å. At a charge of +3, it has 4 S at 2.18 to 2.33 Å, where Hf had 6 S at 2.53 Å (of which 2 S are now 3.19 to 3.33 Å away), and lies 0.9 Å off the site, and one S atom has moved 2.1 Å off its site, and two S have formed a bond of 2.07 Å.", "At a charge of +1 it or the atoms near it can rearrange, but the best such structure that was found misses being stable by 0.40 eV where it comes nearest: it has 6 S at 2.27 to 2.61 Å, where Hf had 6 S at 2.53 Å, and lies 0.3 Å off the site, and one S atom has moved 0.9 Å off its site, and two S have formed a bond of 2.13 Å.", "These energies put the crystal 30 meV per atom above its competing phases of other formulas, which is within the functional's error, so it is taken as level with them, which narrows the chemical potentials' range or fixes them.", "These further numbers aren't settled. A state at a charge of +2 isn't counted, since this method can't put a further, loosely held hole on the same footing as the trapped first one. If it is counted, then by r²SCAN's own states, at +3, +2, +1 and −1, without the trapped one, (+3/−1) lies 0.51 eV above the valence-band top, and the metastable (+3/+2) lies 1.01 eV above the valence-band top. The distortion that traps the hole costs 0.51 eV, so that its light would peak at 1.75 eV.", "With the Fermi level at the valence-band top, the formation energy is 1.80 eV at a charge of 0. By these runs that charge is never stable.", "With the Fermi level less than 0.06 eV above the valence-band top, or less than 0.46 eV below the conduction-band bottom, its energy is below zero, so it would form until it had pushed the Fermi level back."]}, "run_times": {"this_property": ["Our DFT code, r²SCAN single point (20 atoms, 24 k-points): 15 s on 4 vCPUs (AMD EPYC).", "Our DFT code, HSE06 single point with band energies (20 atoms, 24 k-points, bands at 4 k-points): 3.3 min on 16 vCPUs (AMD EPYC).", "Our DFT code, r²SCAN single point with band energies (20 atoms, 54 k-points, bands at 4 k-points): 21 s on 4 vCPUs (AMD EPYC).", "Our DFT code, r²SCAN DFPT Γ-point phonons, permittivity and Born charges with their ground state (20 atoms, 36 k-points, further k-points of its own for the field's response): 2.5 min on 16 vCPUs (AMD EPYC).", "pydefect, finite-size charge corrections, 26 runs: 2 to 4 s each on 4 vCPUs (AMD EPYC), summing to 72 s.", "Its runs, timed or not, include those on the perfect crystal, and any on an element, but not those behind its hull of competing phases."]}}